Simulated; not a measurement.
{"film": "hydrogenated amorphous silicon, with 10% H", "guest": "Fe", "method": "Plane-wave PAW DFT in our DFT code, at Γ, in fixed periodic cells with one added atom of the guest. Many starts were proposed by a learned potential, and r²SCAN found every structure here, with a cutoff of 330 eV, coarse grids and a held total spin. Energies are single points at those structures, with a free spin and the program's search for lower electronic states, in r²SCAN, r²SCAN+rVV10 and PBEsol at 570 eV, and in HSE06 and DD-PBE0 at 510 eV. (The cutoffs are smooth, and the program's warnings quote their upper ends, 10% higher.) Another method may prefer another site, spin or path than r²SCAN's. DD-PBE0 is PBE0 with 1/ε∞ of exact exchange, here 0.09. A full shell with a wide gap was tested for a magnetic state only in r²SCAN. There is no spin–orbit coupling, and no thermal or zero-point term. A cell's highest filled and lowest empty Kohn–Sham levels are given where they lie at the guest, shifted for its images, which can put them outside the gap.", "cells": "The film is modelled by 6 periodic cells, with no surface, which were chosen from 20 for a low energy, a wide gap and few dangling bonds. First learned NEP potentials quenched them from the melt at a median rate of about 20 K/ps and a chosen density, with springs against gas molecules, and the learned PET-MAD-S 1.6 annealed those. r²SCAN, in an earlier build of our DFT code, then aged each by keeping whichever of over 100 local disturbances lowered it, and r²SCAN+rVV10 relaxed it to zero stress. This record uses 3 of them.", "check_against_measurements": "We found no measured energy of solution or charge level to check these against. Ten ions' bonds in silica, two silicate glasses and As₂Se₃ were a mean of 3.7% from those in X-ray absorption, and mostly too long, which missed our mark of 3%. The measured ions have compensating charges nearby, which these lack, and six are in a glass of another composition.", "known_errors": "Cells scatter by a median 0.14 eV, and in 10 trials another seed's first search moved the stablest energy by a mean of 0.15 eV (each about 6% of a typical one), and at worst by 0.65 eV. In cells four times as large, 9 energies at charge +1 moved by a mean of 0.02 eV (about 1%), 16 at +2 by 0.10 eV (2%), and 10 at higher charges by 0.25 eV (5%), and at worst by 0.53 eV. About a tenth of charged sites have a potential that is centred away from the guest, and can be further off. VASP's r²SCAN, at the same structures, differed from 21 energies of solution by a mean of 0.04 eV (1.5%). A search twice as hard found a site over 0.1 eV lower for 16 of 81 charges, and ended that much higher for 3. Real films have rarer and deeper sites, and other defects, than a few small cells do, and their density may differ.", "film_alone": {"atoms_in_a_cell": {"H": 12, "Si": 108}, "density_g_per_cm3": 2.16, "r²SCAN_permittivity_at_Γ_as_a_median_of_three_cells": {"static": 11.52, "optical": 11.04}, "gap_at_Γ_eV": {"r²SCAN": 1.27, "r²SCAN+rVV10": 1.26, "PBEsol": 1.04, "HSE06": 1.65, "DD-PBE0": 1.51}}, "definitions": "An energy of solution is that of moving one atom from its own crystal (ferromagnetic bcc Fe, relaxed in each semilocal method on a dense mesh), or from the vacuum, to the lowest site found in a cell. Any electrons go to or from the middle of that method's gap. A real contact sets another Fermi level, and each eV higher adds the charge × 1 eV, so a negative energy needn't mean that the metal dissolves. A charge is the whole cell's, and needn't be the guest's oxidation state. Its images are corrected by Kumagai and Oba's scheme. Charges from −1 to +3 were tried. A learned potential relaxed over 100 starts in a cell, in its voids and its bonds, and at each charge r²SCAN relaxed the lowest few and some others. In cell 3 r²SCAN also started from low sites found there for Cu. The guest replaces no atom, so a slow reaction with the film could end lower. A charge has values only if r²SCAN leaves no loose electron, hole or spin in the film in at least half of the cells, though the film's own bonds may take up or give a pair of electrons. A level under 0 or over the gap lies in a band. Two of the film's atoms count as bonded up to 0.33 Å over their covalent radii's sum, unless both are Si, Ge, B or P and they share two or more N, O or C neighbours. A bond is listed as broken or made only if their distance also changes by over 0.5 Å, and a metal's contacts with metals, Si or Ge aren't listed.", "stablest_charge_at_mid-gap": {"r²SCAN": "0", "r²SCAN+rVV10": "0", "PBEsol": "0", "HSE06": "0", "DD-PBE0": "0"}, "its_mean_energy_of_solution_eV": {"from_its_crystal": {"r²SCAN": 0.24, "r²SCAN+rVV10": 0.24, "PBEsol": 0.19}, "from_the_free_atom": {"r²SCAN": -4.38, "r²SCAN+rVV10": -4.64, "PBEsol": -5.47, "HSE06": -3.1, "DD-PBE0": -4.1}}, "references'_moments_μB": {"the_free_atom": 4.0, "an_atom_of_its_crystal": {"r²SCAN": 2.6, "r²SCAN+rVV10": 2.6, "PBEsol": 2.1}}, "mean_charge_levels_over_the_valence_edge_eV": {"r²SCAN": {"+2/+1": -0.14, "+1/0": 0.29, "0/−1": 0.82}, "r²SCAN+rVV10": {"+2/+1": -0.12, "+1/0": 0.29, "0/−1": 0.8}, "PBEsol": {"+2/+1": -0.07, "+1/0": 0.04, "0/−1": 0.63}, "HSE06": {"+2/+1": -0.07, "+1/0": 0.72, "0/−1": 1.19}, "DD-PBE0": {"+2/+1": 0.03, "+1/0": 0.39, "0/−1": 0.98}}, "methods_agree_on": {"the_stablest_charge": true, "the_sign_from_its_crystal": true, "the_sign_from_the_free_atom": true}, "by_charge": {"−1": {"mean_from_its_crystal_eV": {"r²SCAN": 0.42, "r²SCAN+rVV10": 0.42, "PBEsol": 0.3}, "mean_from_the_free_atom_eV": {"r²SCAN": -4.2, "r²SCAN+rVV10": -4.47, "PBEsol": -5.35, "HSE06": -2.74, "DD-PBE0": -3.88}, "r²SCAN_lowest_sites": {"cell 1": {"from_its_crystal_eV": 0.3, "charge_correction_in_that_eV": 0.1, "film's_bonds_changed": {"broken": {"Si–Si": 2}}, "neighbours_Å": "Si 2.17, Si 2.29, Si 2.33, Si 2.33, Si 2.55, Si 2.69", "cell's_moment_μB": 1.0, "guest's_Hirshfeld_moment_μB": 1.59, "atoms_within_3.6_Å_of_the_guest_xyz": "Si -0.06 -0.91 1.98; Si 1.90 -0.38 -1.22; Si -2.32 -0.09 -0.16; Si -0.03 1.71 1.58; Si -1.30 -0.60 -2.12; Si 0.30 -2.18 -1.54; Si -0.45 3.51 0.16; Si -0.56 1.35 -3.28"}, "cell 2": {"from_its_crystal_eV": 0.76, "charge_correction_in_that_eV": 0.09, "film's_bonds_changed": {"broken": {"Si–Si": 2}, "made": {"Si–Si": 1}}, "neighbours_Å": "Si 2.22, Si 2.28, Si 2.36, Si 2.37, Si 2.38, Si 2.41, Si 3.02", "cell's_moment_μB": 1.0, "guest's_Hirshfeld_moment_μB": 1.58, "atoms_within_3.6_Å_of_the_guest_xyz": "Si 1.24 -0.82 1.65; Si -1.60 -1.62 -0.09; Si -0.75 -0.26 -2.22; Si -0.64 2.27 0.18; Si -1.32 -0.48 1.93; Si 1.90 -1.31 -0.70; Si 1.59 0.12 -2.57"}, "cell 3": {"from_its_crystal_eV": 0.21, "charge_correction_in_that_eV": 0.09, "film's_bonds_changed": {"broken": {"Si–H": 1, "Si–Si": 5}, "made": {"Si–H": 1, "Si–Si": 4}}, "neighbours_Å": "Si 2.36, Si 2.41, Si 2.54, Si 2.57, Si 2.61, Si 2.61, Si 2.83", "cell's_moment_μB": 3.0, "guest's_Hirshfeld_moment_μB": 2.59, "atoms_within_3.6_Å_of_the_guest_xyz": "Si 0.49 2.30 0.01; Si -0.06 1.02 2.18; Si -2.46 -0.23 -0.62; Si 1.97 -0.99 1.31; Si 1.21 -2.26 -0.48; Si 1.02 -0.72 -2.29; Si 0.38 1.64 -2.28; H -0.05 -2.94 -0.02; H -0.63 3.27 0.24"}}}, "0": {"mean_from_its_crystal_eV": {"r²SCAN": 0.24, "r²SCAN+rVV10": 0.24, "PBEsol": 0.19}, "mean_from_the_free_atom_eV": {"r²SCAN": -4.38, "r²SCAN+rVV10": -4.64, "PBEsol": -5.47, "HSE06": -3.1, "DD-PBE0": -4.1}, "r²SCAN_lowest_sites": {"cell 1": {"from_its_crystal_eV": 0.17, "film's_bonds_changed": "none", "neighbours_Å": "Si 2.31, Si 2.32, Si 2.37, Si 2.46, Si 2.48, Si 2.71, Si 2.80", "cell's_moment_μB": 2.0, "guest's_Hirshfeld_moment_μB": 2.06, "highest_filled_level": {"over_the_film's_valence_edge_eV": 0.23, "share_on_the_guest": 0.29}, "atoms_within_3.6_Å_of_the_guest_xyz": "Si -0.07 1.12 2.02; Si -0.33 -1.36 1.85; Si 1.58 -1.35 -1.15; Si -2.32 -0.82 0.05; Si -1.07 -1.31 -1.80; Si -0.56 2.64 0.27; Si 0.54 2.14 -1.72; Si -0.67 0.55 -3.23"}, "cell 2": {"from_its_crystal_eV": 0.49, "film's_bonds_changed": "none", "neighbours_Å": "H 1.69, Si 2.29, Si 2.31, Si 2.42, Si 2.56, Si 2.67, Si 2.82", "cell's_moment_μB": 2.0, "guest's_Hirshfeld_moment_μB": 1.86, "atoms_within_3.6_Å_of_the_guest_xyz": "H -0.60 1.37 0.80; Si 1.76 0.54 -1.36; Si -1.33 -1.84 -0.40; Si -0.67 1.68 -1.62; Si 0.26 1.17 2.14; Si 0.81 -2.27 0.86; Si -2.39 0.14 -1.18; Si 1.85 -0.53 2.07"}, "cell 3": {"from_its_crystal_eV": 0.06, "film's_bonds_changed": {"broken": {"Si–H": 1, "Si–Si": 5}, "made": {"Si–H": 1, "Si–Si": 4}}, "neighbours_Å": "Si 2.25, Si 2.45, Si 2.59, Si 2.62, Si 2.68, Si 2.76", "cell's_moment_μB": 2.0, "guest's_Hirshfeld_moment_μB": 2.46, "atoms_within_3.6_Å_of_the_guest_xyz": "Si 0.21 1.73 1.43; Si 2.25 -0.88 0.41; Si -0.36 -0.50 2.52; Si -2.23 -0.02 -1.37; H 0.02 -2.47 -1.03; Si 0.68 2.43 -0.90; Si 1.35 -1.91 -1.48; H -0.43 3.42 -0.77; Si 1.26 -0.43 -3.28"}}}, "+1": {"mean_from_its_crystal_eV": {"r²SCAN": 0.58, "r²SCAN+rVV10": 0.58, "PBEsol": 0.67}, "mean_from_the_free_atom_eV": {"r²SCAN": -4.04, "r²SCAN+rVV10": -4.31, "PBEsol": -4.98, "HSE06": -3.0, "DD-PBE0": -3.74}, "r²SCAN_lowest_sites": {"cell 1": {"from_its_crystal_eV": 0.43, "charge_correction_in_that_eV": 0.14, "film's_bonds_changed": "none", "neighbours_Å": "Si 2.37, Si 2.41, Si 2.44, Si 2.52, Si 2.55, Si 2.63, Si 2.65", "cell's_moment_μB": 3.0, "guest's_Hirshfeld_moment_μB": 2.61, "lowest_empty_level": {"over_the_film's_valence_edge_eV": 0.53, "share_on_the_guest": 0.4}, "atoms_within_3.6_Å_of_the_guest_xyz": "Si -0.10 1.01 2.14; Si 1.52 -1.50 -1.10; Si -1.04 -1.43 -1.68; Si -0.52 -1.45 2.00; Si -2.32 -1.02 0.25; Si -0.58 2.54 0.39; Si 0.52 2.04 -1.62; Si -0.71 0.44 -3.14"}, "cell 2": {"from_its_crystal_eV": 0.84, "charge_correction_in_that_eV": 0.14, "film's_bonds_changed": "none", "neighbours_Å": "H 1.74, Si 2.32, Si 2.38, Si 2.50, Si 2.55, Si 2.78, Si 2.79", "cell's_moment_μB": 3.0, "guest's_Hirshfeld_moment_μB": 2.5, "lowest_empty_level": {"over_the_film's_valence_edge_eV": 0.48, "share_on_the_guest": 0.49}, "atoms_within_3.6_Å_of_the_guest_xyz": "H -0.68 1.35 0.87; Si 1.67 0.68 -1.46; Si -1.47 -1.83 -0.37; Si -0.80 1.69 -1.67; Si 0.17 1.19 2.22; Si 0.68 -2.28 0.90; Si -2.51 0.14 -1.19; Si 1.74 -0.54 2.11"}, "cell 3": {"from_its_crystal_eV": 0.48, "charge_correction_in_that_eV": 0.15, "film's_bonds_changed": {"broken": {"Si–H": 1, "Si–Si": 5}, "made": {"Si–H": 1, "Si–Si": 4}}, "neighbours_Å": "Si 2.34, Si 2.52, Si 2.64, Si 2.66, Si 2.71, Si 2.73", "cell's_moment_μB": 3.0, "guest's_Hirshfeld_moment_μB": 3.03, "atoms_within_3.6_Å_of_the_guest_xyz": "Si 0.24 1.75 1.54; Si 2.30 -0.95 0.46; Si -2.26 -0.05 -1.36; Si -0.35 -0.47 2.59; H -0.01 -2.52 -1.00; Si 0.72 2.48 -0.85; Si 1.30 -1.92 -1.44; Si 1.26 -0.42 -3.23; H -0.43 3.43 -0.67"}}}, "+2": {"mean_from_its_crystal_eV": {"r²SCAN": 1.36, "r²SCAN+rVV10": 1.33, "PBEsol": 1.27}, "mean_from_the_free_atom_eV": {"r²SCAN": -3.26, "r²SCAN+rVV10": -3.56, "PBEsol": -4.39, "HSE06": -2.1, "DD-PBE0": -3.01}, "r²SCAN_lowest_sites": {"cell 1": {"from_its_crystal_eV": 1.15, "charge_correction_in_that_eV": 0.5, "film's_bonds_changed": {"broken": {"Si–Si": 1}}, "neighbours_Å": "Si 2.29, Si 2.35, Si 2.44, Si 2.44, Si 2.47, Si 2.70, Si 2.71, Si 2.74", "cell's_moment_μB": 2.0, "guest's_Hirshfeld_moment_μB": 2.01, "atoms_within_3.6_Å_of_the_guest_xyz": "Si 0.35 0.22 -2.26; Si 0.12 2.34 -0.17; Si 2.19 1.04 0.16; Si -2.05 -0.72 1.12; Si 0.11 -1.16 2.17; Si 2.22 -1.12 1.06; Si -2.34 1.31 -0.40; Si 0.44 -2.14 -1.65; Si -1.88 0.82 -2.65"}, "cell 2": {"from_its_crystal_eV": 1.66, "charge_correction_in_that_eV": 0.54, "film's_bonds_changed": {"broken": {"Si–Si": 1}, "made": {"Si–Si": 1}}, "neighbours_Å": "Si 2.37, Si 2.40, Si 2.41, Si 2.45, Si 2.54, Si 2.78, Si 2.91", "cell's_moment_μB": 2.0, "guest's_Hirshfeld_moment_μB": 2.62, "lowest_empty_level": {"over_the_film's_valence_edge_eV": 0.12, "share_on_the_guest": 0.53}, "atoms_within_3.6_Å_of_the_guest_xyz": "Si 1.70 -0.16 -1.65; Si -1.19 -1.00 1.83; Si -0.53 -2.34 -0.15; Si -0.74 -0.63 -2.25; Si 2.39 -0.07 0.87; Si -2.24 1.05 -1.27; Si -1.06 2.71 0.02; Si -3.04 0.08 0.72; Si -1.44 2.31 2.31"}, "cell 3": {"from_its_crystal_eV": 1.28, "charge_correction_in_that_eV": 0.49, "film's_bonds_changed": {"broken": {"Si–H": 1, "Si–Si": 5}, "made": {"Si–H": 1, "Si–Si": 4}}, "neighbours_Å": "Si 2.36, Si 2.54, Si 2.64, Si 2.69, Si 2.69, Si 2.71", "cell's_moment_μB": 4.0, "guest's_Hirshfeld_moment_μB": 3.05, "atoms_within_3.6_Å_of_the_guest_xyz": "Si 0.22 1.74 1.57; Si 2.30 -0.96 0.52; Si -2.29 -0.03 -1.33; H -0.04 -2.53 -0.91; Si 1.26 -1.93 -1.38; Si -0.36 -0.47 2.62; Si 0.70 2.49 -0.80; Si 1.23 -0.40 -3.16; H -0.44 3.44 -0.63"}}}}, "charges_with_no_value": {"+3": "In r²SCAN a hole lies in the film, or in a new bond between its anions, in most or all of the cells."}, "doubts": ["Some of these results are doubtful; see the notes after them."], "notes_on_the_results": {"doubts": ["At charge −1 in cell 1, the program questions the state or energy in DD-PBE0 (changed_orbitals).", "At charge −1 in cell 2, the program questions the state or energy in PBEsol (changed_orbitals).", "At charge −1 in cell 2, the program questions the state or energy in HSE06 and DD-PBE0 (gap_may_close).", "At charge −1 in cell 3, the film ends 0.92 eV lower in r²SCAN once the guest is taken out again, and that gain isn't counted.", "At charge −1, the cells' sites rank quite differently in PBEsol and HSE06 than in r²SCAN, so the mean there is probably too high, and its levels unsure.", "At charge 0 in cell 3, the film ends 0.92 eV lower in r²SCAN once the guest is taken out again, and that gain isn't counted.", "At charge 0, the cells' sites rank quite differently in PBEsol than in r²SCAN, so the mean there is probably too high, and its levels unsure.", "At charge +1 in cell 3, the program questions the state or energy in PBEsol (changed_orbitals).", "At charge +1 in cell 3, the film ends 0.92 eV lower in r²SCAN once the guest is taken out again, and that gain isn't counted.", "At charge +1, the cells' sites rank quite differently in PBEsol than in r²SCAN, so the mean there is probably too high, and its levels unsure.", "At charge +2 in cell 2, in PBEsol, a hole lies in the film, or in a new bond between its anions.", "At charge +2 in cell 2, in HSE06, much of the spin lies in the film, away from the guest.", "At charge +2 in cell 3, in r²SCAN, r²SCAN+rVV10, HSE06 and DD-PBE0, a hole lies in the film, or in a new bond between its anions.", "At charge +2 in cell 3, in PBEsol, much of the spin lies in the film, away from the guest.", "At charge +2 in cell 3, the program questions the state or energy in HSE06 and DD-PBE0 (gap_may_close).", "At charge +2 in cell 3, the film ends 0.92 eV lower in r²SCAN once the guest is taken out again, and that gain isn't counted.", "At charge +2, the cells' sites rank quite differently in PBEsol than in r²SCAN, so the mean there is probably too high, and its levels unsure."]}, "run_times": ["the guest's starting places, by geometry alone, 3 runs: 9 to 10 s each on 4 vCPUs (AMD EPYC 9755).", "relaxations with a learned potential, and not DFT, 30 runs (121 atoms): 3 to 22 s each on one shared H100.", "relaxations at each charge, in r²SCAN at the searches' cutoff, in our DFT code, 3 runs (121 atoms): 531 to 660 s each on one H100.", "single points in r²SCAN, then r²SCAN+rVV10, then PBEsol, with the search for lower states, in our DFT code, 15 runs (120 to 121 atoms): 88 to 513 s each on 8 vCPUs (AMD EPYC, AMD EPYC 9755).", "single points in HSE06, then DD-PBE0, with the search for lower states, in our DFT code, 3 runs (120 atoms): 24 to 35 s each on one H200.", "relaxations of the film with the guest taken out, in r²SCAN at the searches' cutoff, in our DFT code, 11 runs (120 atoms): 676 to 3,167 s each on 4 vCPUs (AMD EPYC 9755).", "single points in HSE06, then DD-PBE0, with the search for lower states, in our DFT code, 12 runs (121 atoms): 30 to 75 s each on one H100.", "single points in r²SCAN, with the search for lower states, in our DFT code, 10 runs (120 atoms): 72 to 295 s each on 8 vCPUs (AMD EPYC 9755).", "relaxations at each charge, in r²SCAN at the searches' cutoff, in our DFT code, 6 runs (121 atoms): 1,186 to 6,066 s each on 4 vCPUs (AMD EPYC 9755).", "the free atom in r²SCAN, in our DFT code (1 atoms): 56 s on 8 vCPUs (AMD EPYC).", "the free atom in r²SCAN+rVV10, in our DFT code (1 atoms): 90 s on 8 vCPUs (AMD EPYC).", "the free atom in PBEsol, in our DFT code (1 atoms): 75 s on 8 vCPUs (AMD EPYC).", "the free atom in HSE06, in our DFT code (1 atoms): 60 s on 8 vCPUs (AMD EPYC).", "the free atom in DD-PBE0, in our DFT code (1 atoms): 137 s on 8 vCPUs (AMD EPYC 9755).", "the guest's own crystal, relaxed in r²SCAN, in our DFT code (1 atoms): 8 s on 8 vCPUs (AMD EPYC).", "the guest's own crystal, relaxed in r²SCAN+rVV10, in our DFT code (1 atoms): 10 s on 8 vCPUs (AMD EPYC).", "the guest's own crystal, relaxed in PBEsol, in our DFT code (1 atoms): 7 s on 8 vCPUs (AMD EPYC)."]}